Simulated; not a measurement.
{"series": "Core levels of the products of the adsorption of InMe3 on bare silicides and aluminides", "what_changes": "the compound", "about": "These values are gathered from the members' own records, and the series may have further members that aren't given here. A pair of members is compared in the methods that have both. The methods disagree on it if two put it in opposite orders, each by more than any stated margin, and it's otherwise too close to tell if one is within that margin. Signs are counted likewise. A percentage is null where the mean size is within the margin. Agreement between methods doesn't show that they're right.", "quantities": [{"quantity": "In 3d5/2 binding energy from the Fermi level, in eV", "methods_and_checks": ["Plane-wave PAW DFT in VASP 6.6.1, as the difference of total energies with and without a core hole, corrected on a surface for the hole's periodic images. Each functional takes the same structure, which r²SCAN+rVV10 in our DFT code relaxed, mostly from a learned potential's proposal. Each element's binding energies are tied to one measured line, so the functionals' agreement on their size shows little, and it's their changes between members that test them. The runs have a frozen core, and on our test molecules r²SCAN's 2p shifts of Al, Si, P and S were on average 6 to 7% larger than all-electron PySCF's, by up to 0.6 eV, and some metals' were off by as large a share or more. A small shift whose initial- and final-state parts nearly cancel can be off by a larger one. A member with unlike atoms of an element gives the sort that its note names. Unless the quantity names an element, that atom can be of another element from one member to the next, as the one that binds comes first. Outside metals each face has its own zero, its vacuum level, so a change of binding energy between faces includes that of their potentials, and spectra wouldn't show it as it stands. Members can differ in their site and coverage, and their own records have the known errors."], "members": [{"member": "bare C54-TiSi₂(001)", "note": "3d5/2 of In in C2H6In, bonded to 2 C, and to 2 Si and 2 Ti of the surface; its sort is unchecked against measurements", "r²SCAN": 444.13, "RPBE": 444.13, "PBEsol": 444.15}, {"member": "bare CoSi₂(111), ending in a Si–Co–Si trilayer", "note": "3d5/2 of In in CH3In, bonded to C, and to 3 Si and 3 Co of the surface; its sort is unchecked against measurements", "r²SCAN": 443.92, "RPBE": 443.95, "PBEsol": 443.99}, {"member": "bare NiSi(010), in the setting Pnma, whose b is the shortest axis", "note": "3d5/2 of In in CH3In, bonded to C, and to 2 Ni and 2 Si of the surface; its sort is unchecked against measurements", "r²SCAN": 443.83, "RPBE": 443.87, "PBEsol": 443.88}, {"member": "bare NiAl(110)", "note": "3d5/2 of In in C2H6In, bonded to 2 C, and to 2 Ni and 2 Al of the surface; its sort is unchecked against measurements", "r²SCAN": 443.64, "RPBE": 443.68, "PBEsol": 443.69}, {"member": "bare RuAl(110)", "note": "3d5/2 of In in CH3In, bonded to C, and to 2 Ru and 2 Al of the surface; its sort is unchecked against measurements", "r²SCAN": 443.75, "RPBE": 443.8, "PBEsol": 443.81}], "agreement": {"margin": 0.1, "all methods": {"on_each_member's_sign": {"agree": 5, "disagree": 0}, "on_each_pair's_order": {"agree": 8, "disagree": 0, "too_close_to_tell": 2}}, "RPBE against r²SCAN": {"on_each_member's_sign": {"agree": 5, "disagree": 0}, "on_each_pair's_order": {"agree": 8, "disagree": 0, "too_close_to_tell": 2}, "mean_difference": 0.032, "mean_absolute_difference_as_percent_of_the_mean_size": 0.0, "mean_absolute_difference_in_changes_between_members_as_percent_of_their_mean_size": 9.6}, "PBEsol against r²SCAN": {"on_each_member's_sign": {"agree": 5, "disagree": 0}, "on_each_pair's_order": {"agree": 8, "disagree": 0, "too_close_to_tell": 2}, "mean_difference": 0.05, "mean_absolute_difference_as_percent_of_the_mean_size": 0.0, "mean_absolute_difference_in_changes_between_members_as_percent_of_their_mean_size": 9.6}}}, {"quantity": "shift from free InMe3's In bonded to 3 C, in eV", "methods_and_checks": ["Plane-wave PAW DFT in VASP 6.6.1, as the difference of total energies with and without a core hole, corrected on a surface for the hole's periodic images. Each functional takes the same structure, which r²SCAN+rVV10 in our DFT code relaxed, mostly from a learned potential's proposal. Each element's binding energies are tied to one measured line, so the functionals' agreement on their size shows little, and it's their changes between members that test them. The runs have a frozen core, and on our test molecules r²SCAN's 2p shifts of Al, Si, P and S were on average 6 to 7% larger than all-electron PySCF's, by up to 0.6 eV, and some metals' were off by as large a share or more. A small shift whose initial- and final-state parts nearly cancel can be off by a larger one. A member with unlike atoms of an element gives the sort that its note names. Unless the quantity names an element, that atom can be of another element from one member to the next, as the one that binds comes first. Outside metals each face has its own zero, its vacuum level, so a change of binding energy between faces includes that of their potentials, and spectra wouldn't show it as it stands. Members can differ in their site and coverage, and their own records have the known errors."], "members": [{"member": "bare C54-TiSi₂(001)", "note": "3d5/2 of In in C2H6In, bonded to 2 C, and to 2 Si and 2 Ti of the surface; counted from free InMe3's In bonded to 3 C; its sort is unchecked against measurements", "r²SCAN": -2.6, "RPBE": -2.61, "PBEsol": -2.51}, {"member": "bare CoSi₂(111), ending in a Si–Co–Si trilayer", "note": "3d5/2 of In in CH3In, bonded to C, and to 3 Si and 3 Co of the surface; counted from free InMe3's In bonded to 3 C; its sort is unchecked against measurements", "r²SCAN": -1.28, "RPBE": -1.39, "PBEsol": -1.32}, {"member": "bare NiSi(010), in the setting Pnma, whose b is the shortest axis", "note": "3d5/2 of In in CH3In, bonded to C, and to 2 Ni and 2 Si of the surface; counted from free InMe3's In bonded to 3 C; its sort is unchecked against measurements", "r²SCAN": -1.94, "RPBE": -1.99, "PBEsol": -1.9}, {"member": "bare NiAl(110)", "note": "3d5/2 of In in C2H6In, bonded to 2 C, and to 2 Ni and 2 Al of the surface; counted from free InMe3's In bonded to 3 C; its sort is unchecked against measurements", "r²SCAN": -2.03, "RPBE": -2.1, "PBEsol": -2.0}, {"member": "bare RuAl(110)", "note": "3d5/2 of In in CH3In, bonded to C, and to 2 Ru and 2 Al of the surface; counted from free InMe3's In bonded to 3 C; its sort is unchecked against measurements", "r²SCAN": -2.0, "RPBE": -2.02, "PBEsol": -1.9}], "agreement": {"margin": 0.1, "all methods": {"on_each_member's_sign": {"agree": 5, "disagree": 0}, "on_each_pair's_order": {"agree": 7, "disagree": 0, "too_close_to_tell": 3}}, "RPBE against r²SCAN": {"on_each_member's_sign": {"agree": 5, "disagree": 0}, "on_each_pair's_order": {"agree": 7, "disagree": 0, "too_close_to_tell": 3}, "mean_difference": -0.052, "mean_absolute_difference_as_percent_of_the_mean_size": 2.6, "mean_absolute_difference_in_changes_between_members_as_percent_of_their_mean_size": 9.2}, "PBEsol against r²SCAN": {"on_each_member's_sign": {"agree": 5, "disagree": 0}, "on_each_pair's_order": {"agree": 7, "disagree": 0, "too_close_to_tell": 3}, "mean_difference": 0.044, "mean_absolute_difference_as_percent_of_the_mean_size": 3.0, "mean_absolute_difference_in_changes_between_members_as_percent_of_their_mean_size": 12.5}}}, {"quantity": "C 1s binding energy from the Fermi level, in eV", "methods_and_checks": ["Plane-wave PAW DFT in VASP 6.6.1, as the difference of total energies with and without a core hole, corrected on a surface for the hole's periodic images. Each functional takes the same structure, which r²SCAN+rVV10 in our DFT code relaxed, mostly from a learned potential's proposal. Each element's binding energies are tied to one measured line, so the functionals' agreement on their size shows little, and it's their changes between members that test them. The runs have a frozen core, and on our test molecules r²SCAN's 2p shifts of Al, Si, P and S were on average 6 to 7% larger than all-electron PySCF's, by up to 0.6 eV, and some metals' were off by as large a share or more. A small shift whose initial- and final-state parts nearly cancel can be off by a larger one. A member with unlike atoms of an element gives the sort that its note names. Unless the quantity names an element, that atom can be of another element from one member to the next, as the one that binds comes first. Outside metals each face has its own zero, its vacuum level, so a change of binding energy between faces includes that of their potentials, and spectra wouldn't show it as it stands. Members can differ in their site and coverage, and their own records have the known errors."], "members": [{"member": "bare C54-TiSi₂(001)", "note": "1s of C in CH3, bonded to 3 H, and to Si of the surface; its sort is unchecked against measurements", "r²SCAN": 284.16, "RPBE": 284.16, "PBEsol": 284.18}, {"member": "bare CoSi₂(111), ending in a Si–Co–Si trilayer", "note": "1s of C in CH3, bonded to 3 H, and to Si and Co of the surface; its sort is unchecked against measurements", "r²SCAN": 283.87, "RPBE": 283.93, "PBEsol": 283.98}, {"member": "bare NiSi(010), in the setting Pnma, whose b is the shortest axis", "note": "1s of C in CH3, bonded to 3 H, and to Si of the surface; its sort is unchecked against measurements", "r²SCAN": 283.58, "RPBE": 283.64, "PBEsol": 283.64}, {"member": "bare NiAl(110)", "note": "1s of C in CH3, bonded to 3 H, and to Al and 2 Ni of the surface; its sort is unchecked against measurements", "r²SCAN": 284.03, "RPBE": 284.09, "PBEsol": 284.16}, {"member": "bare RuAl(110)", "note": "1s of C in CH3, bonded to 3 H, and to Al and 2 Ru of the surface; its sort is unchecked against measurements", "r²SCAN": 284.22, "RPBE": 284.27, "PBEsol": 284.33}], "agreement": {"margin": 0.1, "all methods": {"on_each_member's_sign": {"agree": 5, "disagree": 0}, "on_each_pair's_order": {"agree": 8, "disagree": 0, "too_close_to_tell": 2}}, "RPBE against r²SCAN": {"on_each_member's_sign": {"agree": 5, "disagree": 0}, "on_each_pair's_order": {"agree": 8, "disagree": 0, "too_close_to_tell": 2}, "mean_difference": 0.046, "mean_absolute_difference_as_percent_of_the_mean_size": 0.0, "mean_absolute_difference_in_changes_between_members_as_percent_of_their_mean_size": 8.3}, "PBEsol against r²SCAN": {"on_each_member's_sign": {"agree": 5, "disagree": 0}, "on_each_pair's_order": {"agree": 8, "disagree": 0, "too_close_to_tell": 2}, "mean_difference": 0.086, "mean_absolute_difference_as_percent_of_the_mean_size": 0.0, "mean_absolute_difference_in_changes_between_members_as_percent_of_their_mean_size": 17.2}}}, {"quantity": "shift from free InMe3's C bonded to 3 H and In, in eV", "methods_and_checks": ["Plane-wave PAW DFT in VASP 6.6.1, as the difference of total energies with and without a core hole, corrected on a surface for the hole's periodic images. Each functional takes the same structure, which r²SCAN+rVV10 in our DFT code relaxed, mostly from a learned potential's proposal. Each element's binding energies are tied to one measured line, so the functionals' agreement on their size shows little, and it's their changes between members that test them. The runs have a frozen core, and on our test molecules r²SCAN's 2p shifts of Al, Si, P and S were on average 6 to 7% larger than all-electron PySCF's, by up to 0.6 eV, and some metals' were off by as large a share or more. A small shift whose initial- and final-state parts nearly cancel can be off by a larger one. A member with unlike atoms of an element gives the sort that its note names. Unless the quantity names an element, that atom can be of another element from one member to the next, as the one that binds comes first. Outside metals each face has its own zero, its vacuum level, so a change of binding energy between faces includes that of their potentials, and spectra wouldn't show it as it stands. Members can differ in their site and coverage, and their own records have the known errors."], "members": [{"member": "bare C54-TiSi₂(001)", "note": "1s of C in CH3, bonded to 3 H, and to Si of the surface; counted from free InMe3's C bonded to 3 H and In; its sort is unchecked against measurements", "r²SCAN": -1.43, "RPBE": -1.51, "PBEsol": -1.45}, {"member": "bare CoSi₂(111), ending in a Si–Co–Si trilayer", "note": "1s of C in CH3, bonded to 3 H, and to Si and Co of the surface; counted from free InMe3's C bonded to 3 H and In; its sort is unchecked against measurements", "r²SCAN": -0.19, "RPBE": -0.34, "PBEsol": -0.29}, {"member": "bare NiSi(010), in the setting Pnma, whose b is the shortest axis", "note": "1s of C in CH3, bonded to 3 H, and to Si of the surface; counted from free InMe3's C bonded to 3 H and In; its sort is unchecked against measurements", "r²SCAN": -1.05, "RPBE": -1.15, "PBEsol": -1.1}, {"member": "bare NiAl(110)", "note": "1s of C in CH3, bonded to 3 H, and to Al and 2 Ni of the surface; counted from free InMe3's C bonded to 3 H and In; its sort is unchecked against measurements", "r²SCAN": -0.49, "RPBE": -0.62, "PBEsol": -0.5}, {"member": "bare RuAl(110)", "note": "1s of C in CH3, bonded to 3 H, and to Al and 2 Ru of the surface; counted from free InMe3's C bonded to 3 H and In; its sort is unchecked against measurements", "r²SCAN": -0.39, "RPBE": -0.48, "PBEsol": -0.35}], "agreement": {"margin": 0.1, "all methods": {"on_each_member's_sign": {"agree": 5, "disagree": 0}, "on_each_pair's_order": {"agree": 8, "disagree": 0, "too_close_to_tell": 2}}, "RPBE against r²SCAN": {"on_each_member's_sign": {"agree": 5, "disagree": 0}, "on_each_pair's_order": {"agree": 9, "disagree": 0, "too_close_to_tell": 1}, "mean_difference": -0.11, "mean_absolute_difference_as_percent_of_the_mean_size": 15.5, "mean_absolute_difference_in_changes_between_members_as_percent_of_their_mean_size": 5.7}, "PBEsol against r²SCAN": {"on_each_member's_sign": {"agree": 5, "disagree": 0}, "on_each_pair's_order": {"agree": 8, "disagree": 0, "too_close_to_tell": 2}, "mean_difference": -0.028, "mean_absolute_difference_as_percent_of_the_mean_size": 6.2, "mean_absolute_difference_in_changes_between_members_as_percent_of_their_mean_size": 10.2}}}, {"quantity": "shift from the substrate's own line, of a surface atom that the species has changed, in eV", "methods_and_checks": ["Plane-wave PAW DFT in VASP 6.6.1, as the difference of total energies with and without a core hole, corrected on a surface for the hole's periodic images. Each functional takes the same structure, which r²SCAN+rVV10 in our DFT code relaxed, mostly from a learned potential's proposal. Each element's binding energies are tied to one measured line, so the functionals' agreement on their size shows little, and it's their changes between members that test them. The runs have a frozen core, and on our test molecules r²SCAN's 2p shifts of Al, Si, P and S were on average 6 to 7% larger than all-electron PySCF's, by up to 0.6 eV, and some metals' were off by as large a share or more. A small shift whose initial- and final-state parts nearly cancel can be off by a larger one. A member with unlike atoms of an element gives the sort that its note names. Unless the quantity names an element, that atom can be of another element from one member to the next, as the one that binds comes first. Outside metals each face has its own zero, its vacuum level, so a change of binding energy between faces includes that of their potentials, and spectra wouldn't show it as it stands. Members can differ in their site and coverage, and their own records have the known errors."], "members": [{"member": "bare C54-TiSi₂(001)", "note": "2p3/2 of surface Ti bonded to H and 8 Si, and to C and In of the species; its sort is unchecked against measurements", "r²SCAN": 0.68, "RPBE": 0.63, "PBEsol": 0.64}, {"member": "bare CoSi₂(111), ending in a Si–Co–Si trilayer", "note": "2p3/2 of surface Co bonded to H and 7 Si, and to C of the species; its sort is unchecked against measurements", "r²SCAN": -0.15, "RPBE": -0.17, "PBEsol": -0.14}, {"member": "bare NiSi(010), in the setting Pnma, whose b is the shortest axis", "note": "2p3/2 of surface Ni bonded to 4 Si, and to In of the species; its sort is unchecked against measurements", "r²SCAN": -0.84, "RPBE": -0.82, "PBEsol": -0.82}, {"member": "bare NiAl(110)", "note": "2p3/2 of surface Ni bonded to 6 Al and 4 Ni, and to C of the species; its sort is unchecked against measurements", "r²SCAN": -0.27, "RPBE": -0.27, "PBEsol": -0.26}, {"member": "bare RuAl(110)", "note": "3d5/2 of surface Ru bonded to 6 Al and 4 Ru, and to C of the species; its sort is unchecked against measurements", "r²SCAN": 0.13, "RPBE": 0.11, "PBEsol": 0.12}], "agreement": {"margin": 0.1, "all methods": {"on_each_member's_sign": {"agree": 5, "disagree": 0}, "on_each_pair's_order": {"agree": 9, "disagree": 0, "too_close_to_tell": 1}}, "RPBE against r²SCAN": {"on_each_member's_sign": {"agree": 5, "disagree": 0}, "on_each_pair's_order": {"agree": 9, "disagree": 0, "too_close_to_tell": 1}, "mean_difference": -0.014, "mean_absolute_difference_as_percent_of_the_mean_size": 5.3, "mean_absolute_difference_in_changes_between_members_as_percent_of_their_mean_size": 4.7}, "PBEsol against r²SCAN": {"on_each_member's_sign": {"agree": 5, "disagree": 0}, "on_each_pair's_order": {"agree": 10, "disagree": 0}, "mean_difference": -0.002, "mean_absolute_difference_as_percent_of_the_mean_size": 4.3, "mean_absolute_difference_in_changes_between_members_as_percent_of_their_mean_size": 4.1}}}]}